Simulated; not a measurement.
{"formula": "GaAlSeS", "space_group": "P3m1", "property": "a calculation that gave no result", "of": {"calculation": "a switching path"}, "method": {"name": "a switching path, for the crystal as relaxed in r²SCAN+rVV10", "program": "The DFT code for the ground state"}, "notes": ["The remaining notes are on the crystal's structure and ground state.", "The gap in r²SCAN+rVV10 is typically 20 to 30% too narrow, by our tests."], "structure": {"cell": {"a": 3.673, "c": 7.95}, "sites": [["Ga", "1a", 0, 0, 0], ["Al", "1a", 0, 0, 0.312], ["Se", "1b", "1/3", "2/3", 0.848], ["S", "1c", "2/3", "1/3", 0.4346]], "relaxed_in": "r²SCAN+rVV10", "starting_structure": "a calculated one from the Alexandria database"}, "ground_state": {"method": "r²SCAN+rVV10", "program": "dft", "energy_above_hull_meV_per_atom": 67, "magnetic_order": "none"}, "notes_on_the_results": {"notes": ["The polarisation would be the change from a reference, a non-polar structure halfway to the reversed crystal, and each one that DFT was given couldn't be relaxed, or changed too far as it relaxed. The search found only far references, which take a large shear, or a shift of over 1.2 Å for some atom or 0.56 Å as a root mean square. A real crystal may well not switch by so long a route."]}, "run_times": {"this_calculation": ["The learned potential PET-OMat, screening of polarisation-switching paths (4 atoms, 2 paths): 12 s on 4 vCPUs (AMD EPYC).", "r²SCAN+rVV10 relaxation, 3 runs (4 atoms): from 7 s (567 k-points, 5 steps) to 22 s (108 k-points, 20 steps) on 4 vCPUs (AMD EPYC), summing to 39 s.", "r²SCAN+rVV10 relaxation, 3 runs (4 atoms): from 15 s (3,072 k-points, 4 steps) to 17 s (1,980 k-points, 5 steps) on 16 vCPUs, summing to 47 s.", "Together these used 16 vCPU-minutes."]}}